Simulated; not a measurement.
{"formula": "Cs4Y3USe8", "space_group": "R-3m", "property": "orbital make-up of the electronic states", "method": {"name": "r²SCAN+rVV10, with Löwdin's projections of the states", "program": "our DFT code", "known_error": "In our tests on 61 crystals, our DFT code and VASP agreed within 0.05 eV on a centre and 1 point on a share nine times in ten, but another choice of orbitals often changes a share by 10 to 60% of itself, and typically moves a centre by 0.1 eV, or by 0.3 for an early metal's d and 0.7 for a metal's p."}, "notes": ["Our DFT code projects the states on free atoms' orbitals, made orthogonal by Löwdin's method, and our own script averages over energy, so counts and shares are approximate.", "A shell's centre is the mean energy of the middle 80% of its filled states, over all its element's atoms, and its marks are the means around their 10% and 90% points. Its count includes its share of the bonds, so a formally empty shell has one too.", "Energies are from the valence-band top, and states are counted down to −12 eV, or −17 for Cs 5p, Y 4d, U 6d and Se 4p. A shell may have gaps between its marks, so its centre is a mean and needn't be a level. Weight in a distant band can pull a mark far out, and the centre too.", "In reality the 5f states of U are much changed by spin–orbit coupling and by correlation, which are left out, so their figures are only a rough guide.", "The shares of the highest filled and the lowest empty state are means over any states that are degenerate with them. Those within 0.3 eV can differ, since a flatter band nearby can outweigh that state.", "The rest of the states lies in shells that aren't named, such as most elements' outer s, or in no orbital, as between the atoms. Most metals' empty p shells aren't projected on, so their neighbours' counts and shares take in part of that weight.", "The empty d shell of Cs isn't projected on, so the other atoms' shares take in part of that weight.", "The d shells of Y and U are wide enough to take in part of the neighbours' states, so their weight in the filled states can be too high.", "These states are calculated without spin–orbit coupling, which would split Cs 5p and Se 4p, and could mix or swap the make-up of the band edges.", "The remaining notes are on the crystal's structure and ground state.", "A partly filled 5f shell has several states in r²SCAN, and a calculation can end in one that is up to 0.1 eV per atom above the lowest, with another gap and another ranking of the magnetic orders.", "The ground state's moments on uranium are the spins alone, without the orbital moments that spin–orbit coupling brings. The real moments on uranium, and their order, may be quite different, or they may vanish.", "r²SCAN puts the filled 5f levels of uranium too high and the empty ones too low, so the real gap may be much wider than r²SCAN's.", "r²SCAN+rVV10 can choose the wrong magnetic order, or give one to a crystal that really has none."], "caution": "The crystal's structure or ground state is in some doubt; see the notes after the results.", "structure": {"cell": {"a": 8.49, "c": 24.981}, "sites": [["Cs", "3a", 0, 0, 0], ["Cs", "9e", 0.5, 0, 0], ["Y", "9d", 0.5, 0, 0.5], ["U", "3b", 0, 0, 0.5], ["Se", "6c", 0, 0, 0.2288], ["Se", "18h", 0.1636, 0.8364, 0.1038]], "relaxed_in": "r²SCAN+rVV10", "starting_structure": "a calculated one from the Alexandria database"}, "values": {"filled_shells": {"Cs 5p": {"electrons_per_atom": 6.0, "centre_eV": -10.24, "lower_mark_eV": -10.7, "upper_mark_eV": -10.0}, "Y 4d": {"electrons_per_atom": 1.7, "centre_eV": null, "lower_mark_eV": null, "upper_mark_eV": -2.9}, "U 6d": {"electrons_per_atom": 2.0, "centre_eV": null, "lower_mark_eV": null, "upper_mark_eV": -3.1}, "U 5f": {"electrons_per_atom": 3.1, "centre_eV": -0.47, "lower_mark_eV": -2.6, "upper_mark_eV": -0.1}, "Se 4p": {"electrons_per_atom": 4.9, "centre_eV": -3.44, "lower_mark_eV": -4.5, "upper_mark_eV": -2.5}}, "shares_within_0.3_eV_of_the_valence_band_top_percent": {"U 5f": 84, "Se 4p": 7, "Y 4d": 6, "U 6d": 1, "the rest": 2}, "shares_within_0.3_eV_of_the_conduction_band_bottom_percent": {"Y 4d": 46, "U 6d": 16, "Se 4p": 6, "U 5f": 3, "the rest": 29}, "shares_of_the_highest_filled_state_percent": {"U 5f": 83, "Se 4p": 15, "the rest": 1}, "shares_of_the_lowest_empty_state_percent": {"Y 4d": 40, "U 6d": 25, "Se 4p": 5, "the rest": 30}, "other_spins_edge_below_the_valence_band_top_eV": 2.08, "other_spins_edge_above_the_conduction_band_bottom_eV": 0.11, "top_and_bottom_have_opposite_spins": false}, "ground_state": {"method": "r²SCAN+rVV10", "program": "our DFT code", "energy_above_hull_meV_per_atom": 6, "magnetic_order": "ferromagnetic", "kind_of_order_is_decided_in_this_method": false}, "notes_on_the_results": {"notes": ["Part of Y 4d lies far down, among the s bands, which pull its lower mark down to −12.2 eV, and can pull its centre too, which comes out at −4.38 eV, so neither is given as a value.", "Part of U 6d lies far down, among the s bands, which pull its lower mark down to −13.6 eV, and can pull its centre too, which comes out at −5.05 eV, so neither is given as a value.", "The highest energy at which Cs 5p holds most of the states is −9.87 eV, and the next band begins 4.75 eV above that.", "The remaining notes are on the crystal's structure and ground state.", "The magnetic order is undecided, since the lowest states are too close to rank with confidence."]}, "run_times": {"this_property": ["Our DFT code, r²SCAN+rVV10 single point with density of states (16 atoms, 5×5×5 k-mesh, 8×8×8 k-mesh for the density of states, spin-polarised): 2.6 min on 16 vCPUs (Intel Xeon)."]}}